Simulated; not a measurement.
{"formula": "C12H12CoN10O2S2", "space_group": "P2_1/c", "property": "Bader charges", "method": {"name": "r²SCAN+rVV10, with Bader's analysis of the density", "program": "our DFT code", "known_error": "In our tests on over 100 crystals, our DFT code's and VASP's mean charges of an element differed by 0.01 e in the median, and by about 0.3 e at most, in perchlorates, where our DFT code's match a calculation with all the electrons."}, "notes": ["Sites are numbered by element in the order of the structure's list, and are given only where an element's atoms differ by 0.05 e or more.", "A Bader charge is not an oxidation state: in a salt it's usually smaller, and in an alloy it also counts how the atoms share the space.", "Our own script averages the atoms' charges, and gives any maximum of the density on a bond between two like atoms of a non-metal or metalloid to those atoms.", "The remaining notes are on the crystal's structure and ground state.", "Without a U, the gap in r²SCAN+rVV10 of a compound with moments on an open d shell can be several times too narrow.", "r²SCAN+rVV10 can choose the wrong magnetic order, or give one to a crystal that really has none."], "caution": "The crystal's structure or ground state is in some doubt; see the notes after the results.", "structure": {"cell": {"a": 8.336, "b": 12.449, "c": 9.557, "beta": 121.39}, "sites": [["Co", "2a", 0, 0, 0], ["C", "4e", 0.083, 0.1449, 0.7794], ["C", "4e", 0.1397, 0.5406, 0.8756], ["C", "4e", 0.1992, 0.6055, 0.1336], ["C", "4e", 0.3138, 0.6601, 0.5242], ["C", "4e", 0.3403, 0.5311, 0.2051], ["C", "4e", 0.3731, 0.037, 0.6051], ["O", "4e", 0.1957, 0.1214, 0.1356], ["N", "4e", 0.0228, 0.5644, 0.7175], ["N", "4e", 0.0437, 0.1746, 0.6314], ["N", "4e", 0.0988, 0.6079, 0.9682], ["N", "4e", 0.2138, 0.599, 0.5362], ["N", "4e", 0.2751, 0.033, 0.4426], ["H", "4e", 0.1402, 0.1928, 0.1234], ["H", "4e", 0.1963, 0.1815, 0.889], ["H", "4e", 0.1647, 0.6637, 0.1982], ["H", "4e", 0.2633, 0.1059, 0.253], ["H", "4e", 0.4281, 0.5267, 0.337], ["H", "4e", 0.4849, 0.0961, 0.661], ["S", "4e", 0.4508, 0.7439, 0.5062]], "relaxed_in": "r²SCAN+rVV10", "starting_structure": "a measured one from the Crystallography Open Database"}, "values": {"mean_charges_e": {"Co": 1.44, "C": 0.71, "O": -1.24, "N": -1.14, "H": 0.3, "S": 0.16}, "charges_of_unlike_sites_e": {"C1": 1.08, "C2": 1.58, "C3": 0.43, "C4": 0.49, "C5": 0.06, "C6": 0.6, "N1": -1.29, "N2": -0.74, "N3": -0.94, "N4": -1.44, "N5": -1.3, "H1": 0.63, "H2": 0.17, "H3": 0.16, "H4": 0.62, "H5": 0.12, "H6": 0.12}, "mean_basin_volumes_Å3": {"Co": 9.1, "C": 9.2, "O": 17.7, "N": 14.5, "H": 4.7, "S": 31.7}}, "ground_state": {"method": "r²SCAN+rVV10", "program": "our DFT code", "energy_above_hull_meV_per_atom": 240, "magnetic_order": "ferromagnetic", "kind_of_order_is_decided_in_this_method": false}, "notes_on_the_results": {"notes": ["The remaining notes are on the crystal's structure and ground state.", "Its volume ends 6% smaller than in the measured structure from which it began. The calculation leaves out thermal and zero-point expansion.", "The magnetic order is undecided, since the lowest states are too close to rank with confidence. The spins lie 7.8 Å or more apart and hardly couple, so they would be paramagnetic at all but the lowest temperatures."]}, "run_times": {"this_property": ["Our DFT code, r²SCAN+rVV10 single point with Bader charges, with its SCF unconverged (78 atoms, 48 k-points, spin-polarised): 17 min on 16 vCPUs (Intel Xeon).", "Our DFT code, r²SCAN+rVV10 single point with Bader charges (78 atoms, 48 k-points, spin-polarised): 3.4 min on 32 vCPUs (AMD EPYC).", "Together these used 6.4 vCPU-hours."]}}